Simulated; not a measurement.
{"formula": "Eu(HF)(BF4)2F", "space_group": "P2_1/m", "property": "magnetic ordering temperature, exchange couplings and magnons", "method": {"name": "r²SCAN+U (U = 5.4 eV on Eu) linear response, with a classical Monte Carlo", "program": "The DFT code and UppASD 6.0.2", "known_error": "Our tests had too few crystals with such spins to give its error."}, "notes": ["These values belong to the calculated collinear order, which may well not be the real one, and another order would have others.", "The spins are turned slightly, with all the electrons free to relax, and the energy is mapped on E = −Σ J e·e over pairs of unit vectors, so a positive J favours parallel spins.", "The response is on a k-mesh of 64 points, with 292 empty bands and a smearing of 0.05 eV.", "The Curie–Weiss temperature is much rougher than an ordering temperature, and can have the wrong sign where couplings compete.", "With the same couplings, quantum spins S would have mean-field and Curie–Weiss temperatures (S + 1)/S times as large as these classical ones.", "The model leaves out the spins' dipolar energy, which matters where they order at a few kelvin.", "With a U the couplings and magnons may still be too strong. Classical spins order too low, which can hide that in the temperature.", "The remaining notes are on the crystal's structure and ground state.", "r²SCAN puts Eu's filled 4f levels too high, which narrows the gap of a compound of divalent Eu or closes it, and its volume can be 5% too small. It also binds trivalent Eu too weakly, by about 0.6 eV for each Eu atom beyond its usual error, in our test against measurement.", "Beside the open 4f shell of trivalent Ce, Eu or Yb, the gap in r²SCAN usually opens at the 4f levels, and was 4 to 8 times too narrow in our tests on five oxides.", "r²SCAN can choose the wrong magnetic order, or give one to a crystal that really has none."], "caution": "Some of these results are doubtful; see the notes after them.", "structure": {"cell": {"a": 7.063, "b": 5.773, "c": 8.676, "beta": 113.14}, "sites": [["Eu", "2e", 0.2317, 0.25, 0.155], ["B", "2e", 0.4208, 0.25, 0.8098], ["B", "2e", 0.7403, 0.25, 0.5498], ["H", "2e", 0.9397, 0.25, 0.3544], ["F", "2a", 0, 0, 0], ["F", "2e", 0.2756, 0.25, 0.8842], ["F", "2e", 0.3301, 0.25, 0.6401], ["F", "2e", 0.5692, 0.25, 0.3975], ["F", "2e", 0.9198, 0.25, 0.5199], ["F", "2e", 0.9421, 0.25, 0.2444], ["F", "4f", 0.2631, 0.5527, 0.3567], ["F", "4f", 0.4507, 0.5521, 0.1315]], "relaxed_in": "r²SCAN", "starting_structure": "a guess, made by putting other elements into another crystal's structure, and relaxing or resizing it with learned potentials"}, "values": {"curie_temperature_K": null}, "ground_state": {"method": "r²SCAN", "program": "dft", "energy_above_hull_meV_per_atom": 0, "magnetic_order": "ferromagnetic", "kind_of_order_is_decided_in_this_method": false}, "notes_on_the_results": {"notes": ["None of the figures below is given as a value, since its Eu has the moment of the trivalent ion, whose real orbital moment cancels its spin, so that the real crystal may lack the model's spins on Eu.", "In this calculation it is an insulator. Its spins are Eu 6.00 μB, with what they induce around them.", "The chief couplings in meV, each with the first atom's number of such neighbours: Eu–Eu −0.30 (2 at 4.40 Å).", "All of one atom's couplings add up to: Eu −0.59 meV. The model fades them out between 7 and 14 Å, and each sum is of the faded ones, though the chief couplings are given whole.", "Cooled in UppASD, the model ends in another collinear order, 0.59 meV per spin below this order. In that state the Eu–Eu pairs at 4.40 Å that are parallel in this order have a mean cosine of −1.00, and the Eu–Eu pairs at 7.06 Å that are parallel in this order have a mean cosine of −1.00.", "In a classical Monte Carlo (UppASD) the cooled state orders at 0.29 K, against 2.3 K in mean field. That state isn't the collinear order that was calculated. Couplings from small turns may not hold so far from the calculated order, so they suggest only that turning some spins would lower it. Its couplings of over a twentieth of the strongest join the spins only into chains. The Monte Carlo's figure then rests on what little holds the order together, and on the shape of the sample that was simulated, so it isn't given as a value. Whether and where the real crystal orders would also depend on quantum fluctuations and on the anisotropy, which is left out. The Curie–Weiss temperature is −2.3 K for these classical spins.", "In our tests this response put near neighbours' couplings up to about 4 meV too far in favour of the order that it started from. With couplings as weak as these, that can decide whether the order is stable, and raise its temperature and its magnons' energies and speeds.", "The remaining notes are on the crystal's structure and ground state.", "Its Eu has a moment of about 6 μB, which marks it as trivalent, or nearly so. The real trivalent ion has no moment in its ground state, since its orbital moment, which is left out here, cancels its spin. r²SCAN also puts its one empty majority-spin 4f level at or just above the Fermi level, which closes any real gap or makes it far too narrow.", "The magnetic order is undecided, since the lowest states are too close to rank with confidence."]}, "run_times": {"this_property": ["r²SCAN+U single point (28 atoms, 48 k-points, spin-polarised, light settings): 19 s on 16 vCPUs (Intel Xeon).", "r²SCAN+U single point with exchange couplings (28 atoms, 64 k-points, spin-polarised): 13 min on 16 vCPUs (Intel Xeon).", "UppASD, classical Heisenberg Monte Carlo temperature scan with the model's ground state (2 spins and 66 couplings per cell, supercells of some thousands of spins): 27 s on 16 vCPUs (Intel Xeon).", "Together these used 3.8 vCPU-hours."]}}